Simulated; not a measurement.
{"property": "binding energies and charge levels of a defect pair", "host": "wurtzite AlN", "formula": "AlN", "space_group": "P6_3mc", "defect": "Sc on a site of Al next to Zr on a site of Al", "symbol": "Sc_Al–Zr_Al", "method": "The defects' values and the gaps are calculated by DFT, and not measured. The main ones are the hybrid HSE06's, with PBE0's and r²SCAN's beside them where those were obtained. The program is the DFT code, a plane-wave PAW code, at 420 eV, with one mean-value k-point in each supercell. In every functional the cell is held at r²SCAN's lattice, and the host's sites and the distances between them are r²SCAN's. At each charge r²SCAN relaxed many starts in the small cell (sites, bonds made or broken, spins and random moves), and the best of those in the main cell. HSE06 then relaxed the best few at the charges that might be stable, with further starts where a carrier might settle on one atom. PBE0, whose gap is wider, relaxed HSE06's lowest states again. Charged cells have Kumagai and Oba's correction (Phys. Rev. B 89, 195205), by our own code, with the static permittivity. Band edges are the perfect crystal's in the same functional, a hybrid's from a coarse mesh plus r²SCAN's change to a fine one, and they aren't shifted to the measured gap. As a check of the size, r²SCAN's lowest structures were relaxed again in the large cell. There is no spin–orbit coupling, dispersion term or vibrational energy. Each run's spin is collinear and fixed. Open shells with no net spin were tried only on dangling bonds in a covalent crystal, or where some moments had turned over by themselves. Holes on separate anions were mostly tried only with parallel spins, so their net spin is undecided.", "known_error": "Against 60 measured levels of pairs, most of them in Si and none a deep one in an oxide, this method's HSE06 missed by 0.09 eV on average and by at most 0.42, so close levels or spins may be in the wrong order, and 14 of the 60 came out metastable or at or beyond a band's edge. Against 18 measured binding energies HSE06 missed by 0.21 eV on average and by at most 0.74, nearly always binding too strongly. Other functionals' values weren't checked against measurements. Levels in wide-gap oxides and nitrides are probably less sure, since they move with the share of exact exchange. The large cell moved about 95% of r²SCAN's levels and bindings by 0.09 eV or less, though it tends to move a layered host's further. Searching 61 defects again, with three times the random moves, found a lower state in HSE06 for 5 of them, by 0.2 to 0.5 eV, and at 7 of 183 stable charges.", "definitions": "The two parts are nearest neighbours of their kinds of site, and an interstitial lies beside its partner or on an atom beside it. A binding energy is the separate parts' energy less the pair's, so it's positive where they attract. At a fixed charge the parts share it in the cheapest way that their counted states allow, which may leave a hole (h⁺) or an electron (e⁻) to the crystal. At a given Fermi level each has its own stable charge, and electrons come and go at that level. A neutral defect is the lowest of its neutral state and its charged ones with their carriers given to the crystal, at the band's edge or self-trapped. Each charge has the lowest sites, shape and spin that were found for it, so a level may join states on unlike sites. Levels are thermodynamic. Stable charges, structures and unlabelled values are HSE06's. A level at or just beyond an edge is of a localised state, and may lie inside the real gap, above all where HSE06's is too narrow. Another functional's values are for the same charges, from its own valence band, and may lie outside its own gap. They're left out where no such state was obtained in it, or its lowest isn't counted. A state isn't counted if a carrier has over 30% of its weight spread on the far half of the atoms, so shallow, hydrogen-like levels are missing, and such a donor or acceptor shows as charged across the gap. Nor is one in which the host breaks down at an extreme charge, by joining its anions with more holes than the parts bring or by further atoms leaving their sites, though most that have a milder charge's shape do count, as do most pairs with v_O at +2. Such states weren't searched in full. A state's energy is its cell's less the perfect cell's, with its electrons exchanged at the valence band's top and no reservoir for its atoms. Its nearest atoms are in Å from its middle. An atom's moment is the spin in its share of the cell, which can be a neighbour's dangling bond's. A small v is a vacancy.", "notes_with_values_in_HSE06_unless_they_name_another_method": [], "band_gap_eV": {"HSE06": 5.6, "PBE0": 6.32, "r2SCAN": 4.88}, "binding_energies": {"at_fixed_charge": [{"reaction": "Sc_Al(0) + Zr_Al(+1) → Sc_Al–Zr_Al(+1)", "binding_eV": {"HSE06": 0.01, "PBE0": 0.01, "r2SCAN": 0.01, "r2SCAN_in_the_large_cell": 0.02}}, {"reaction": "Sc_Al(0) + Zr_Al(0) → Sc_Al–Zr_Al(0)", "binding_eV": {"HSE06": 0.26, "PBE0": 0.26, "r2SCAN": 0.32, "r2SCAN_in_the_large_cell": 0.34}}, {"reaction": "Sc_Al(0) + Zr_Al(-1) → Sc_Al–Zr_Al(-1)", "binding_eV": {"HSE06": 0.69, "PBE0": 0.69, "r2SCAN": 0.77, "r2SCAN_in_the_large_cell": 0.8}}], "by_fermi_level_in_HSE06": [{"fermi_level": "the valence band's top", "reaction": "Sc_Al(0) + Zr_Al(+1) → Sc_Al–Zr_Al(+1)", "binding_eV": {"HSE06": 0.01}}, {"fermi_level": "mid-gap", "reaction": "Sc_Al(0) + Zr_Al(+1) → Sc_Al–Zr_Al(+1)", "binding_eV": {"HSE06": 0.01}}, {"fermi_level": "the conduction band's bottom", "reaction": "Sc_Al(0) + Zr_Al(-1) → Sc_Al–Zr_Al(-1)", "binding_eV": {"HSE06": 0.69}}], "between_neutral_defects_in_HSE06": {"binding_eV": {"HSE06": 0.26}, "with_their_carriers_in_the_crystal": []}, "further_apart_in_r2SCAN": {"charge": 1, "about": "Some pairings beyond nearest neighbours, on the nearest pair's kinds of site, each relaxed once at its spin, with no search. A negative energy means that it's bound more strongly.", "pairings": [{"sites_apart_Å": 4.37, "energy_above_the_nearest_pair_eV": {"r2SCAN": 0.0}}, {"sites_apart_Å": 4.37, "energy_above_the_nearest_pair_eV": {"r2SCAN": 0.01}}, {"sites_apart_Å": 4.37, "energy_above_the_nearest_pair_eV": {"r2SCAN": 0.02}}]}}, "stable_charges_in_HSE06": [1, 0, -1], "charge_transition_levels": [{"transition": "(+1/0)", "above_valence_band_eV": {"HSE06": 4.35, "PBE0": 4.72, "r2SCAN": 3.76, "r2SCAN_in_the_large_cell": 3.75}, "below_conduction_band_in_HSE06_eV": 1.25}, {"transition": "(0/-1)", "above_valence_band_eV": {"HSE06": 4.82, "PBE0": 5.2, "r2SCAN": 4.21, "r2SCAN_in_the_large_cell": 4.18}, "below_conduction_band_in_HSE06_eV": 0.78}], "parts_alone": {"Sc_Al": {"stable_charges_in_HSE06": [0], "charge_transition_levels": [], "levels_at_or_just_beyond_an_edge_in_HSE06": [{"transition": "(0/-1)", "above_valence_band_eV": {"HSE06": 5.73, "PBE0": 6.12, "r2SCAN": 5.12, "r2SCAN_in_the_large_cell": 5.1}, "below_conduction_band_in_HSE06_eV": -0.14, "below_conduction_band_in_PBE0_eV": 0.21}]}, "Zr_Al": {"stable_charges_in_HSE06": [1, 0, -1], "charge_transition_levels": [{"transition": "(+1/0)", "above_valence_band_eV": {"HSE06": 4.59, "PBE0": 4.97, "r2SCAN": 4.07, "r2SCAN_in_the_large_cell": 4.07}, "below_conduction_band_in_HSE06_eV": 1.01}, {"transition": "(0/-1)", "above_valence_band_eV": {"HSE06": 5.25, "PBE0": 5.64, "r2SCAN": 4.66, "r2SCAN_in_the_large_cell": 4.64}, "below_conduction_band_in_HSE06_eV": 0.35}]}}, "states": [{"method": "HSE06", "charge": 1, "stable_for_fermi_levels_eV": [0.0, 4.35], "net_spin_μB": 0, "structure": "One Sc lies on a 4-fold site of Al, with 5 N at 2.01 to 2.80 Å. One Zr lies on a 4-fold site of Al, with 4 N at 2.02 to 2.06 Å. Those two atoms are 3.20 Å apart.", "energy_eV": {"HSE06": -5248.107}, "of_which_Kumagai_Oba_correction_eV": 0.418, "nearest_atoms": ["Sc 0.81 0.47 -1.30", "Zr -0.81 -0.47 1.30", "N 2.48 -0.55 -1.78", "N 0.77 2.43 -1.77", "N 0.88 0.51 0.80", "N -2.49 0.52 0.72", "N -0.79 -2.42 0.72", "N -0.93 -0.54 -1.67", "N -0.80 -0.46 3.35"]}, {"method": "HSE06", "charge": 0, "stable_for_fermi_levels_eV": [4.35, 4.82], "net_spin_μB": 1, "structure": "One Zr lies on a 4-fold site of Al, with 4 N at 2.04 to 2.12 Å. One Sc lies on a 4-fold site of Al, with 4 N at 2.05 to 2.10 Å. Those two atoms are 3.02 Å apart. Its largest moments, in μB, are 0.32 on Zr and 0.29 on Sc.", "energy_eV": {"HSE06": -5243.762}, "of_which_Kumagai_Oba_correction_eV": 0, "nearest_atoms": ["Zr -0.74 -1.32 -0.01", "Sc 0.74 1.32 0.01", "N -1.03 0.57 -0.73", "N 0.90 -2.34 -0.66", "N 2.46 0.40 -0.65", "N -0.83 -1.34 2.07", "N 0.74 1.39 2.09", "N 0.72 3.32 -0.60", "N -2.53 -2.28 -0.61"]}, {"method": "HSE06", "charge": -1, "stable_for_fermi_levels_eV": [4.82, 5.6], "net_spin_μB": 2, "structure": "One Zr lies 0.38 Å from a 4-fold site of Al, with 5 N at 2.08 to 2.71 Å. One Sc lies on a 4-fold site of Al, with 4 N at 2.07 to 2.12 Å. Those two atoms are 2.79 Å apart. Its largest moments, in μB, are 0.83 on Zr and 0.45 on Sc.", "energy_eV": {"HSE06": -5238.944}, "of_which_Kumagai_Oba_correction_eV": -0.014, "nearest_atoms": ["Zr -0.76 -0.44 1.08", "Sc 0.76 0.44 -1.08", "N 2.47 -0.56 -1.68", "N 0.76 2.43 -1.68", "N 1.04 0.61 1.01", "N -2.59 0.57 0.80", "N -0.81 -2.54 0.80", "N -1.01 -0.59 -1.61", "N -0.79 -0.45 3.38"], "next_state_found": {"method": "HSE06", "higher_by_eV": {"HSE06": 0.14}, "net_spin_μB": 2, "structure": "One Zr lies on a 4-fold site of Al, with 5 N at 2.06 to 2.85 Å. One Sc lies on a 4-fold site of Al, with 4 N at 2.06 to 2.12 Å. Those two atoms are 2.89 Å apart. Its largest moments, in μB, are 0.77 on Zr and 0.41 on Sc."}}, {"method": "HSE06", "charge": -2, "stable_for_fermi_levels_eV": null, "net_spin_μB": 1, "structure": "One Zr lies 0.46 Å from a 4-fold site of Al, with 5 N at 2.08 to 2.69 Å and 1 Sc at 2.70 Å. One Sc lies on a 4-fold site of Al, with 4 N at 2.08 to 2.15 Å and 1 Zr at 2.70 Å. Those two atoms are 2.70 Å apart. Its largest moments, in μB, are 0.47 on Zr and 0.25 on Sc.", "energy_eV": {"HSE06": -5233.121}, "of_which_Kumagai_Oba_correction_eV": 0.376}, {"method": "HSE06", "charge": -3, "stable_for_fermi_levels_eV": null, "net_spin_μB": 0, "structure": "One Sc lies on a 4-fold site of Al, with 4 N at 2.12 to 2.16 Å and 1 Zr at 2.69 Å. One Zr lies 0.49 Å from a 4-fold site of Al, with 5 N at 2.13 to 2.70 Å, 1 Sc at 2.69 Å and 2 Al at 2.72 to 2.73 Å. Those two atoms are 2.69 Å apart.", "energy_eV": {"HSE06": -5226.718}, "of_which_Kumagai_Oba_correction_eV": 1.149}], "search": {"charges_tried": [-3, -2, -1, 0, 1, 2, 3], "r2SCAN_relaxations_in_the_small_cell": 378, "r2SCAN_relaxations_in_the_main_cell": 32, "HSE06_relaxations": 12}, "host_crystal": {"lattice": "relaxed in r²SCAN", "primitive_cell_Å": ["3.1066 0.0000 0.0000", "-1.5533 2.6904 0.0000", "0.0000 0.0000 4.9785"], "atoms_Å": ["Al 0.0000 1.7936 0.0010", "Al 1.5533 0.8968 2.4902", "N 0.0000 1.7936 1.9008", "N 1.5533 0.8968 4.3900"], "static_permittivity_in_r2SCAN_xx_yy_zz": [7.7, 7.7, 9.1], "supercells": {"small": {"atoms": 72, "nearest_image_Å": 9.6}, "main": {"atoms": 160, "nearest_image_Å": 12.4, "matrix": [[-4, 0, 0], [1, -2, 2], [2, 5, 0]], "k_point": [0.188, 0.145, 0.25]}, "large": {"atoms": 320, "nearest_image_Å": 15.9}}}, "run_times": ["search of many r²SCAN relaxations, four at a time, in the small cell, 10 runs (72 atoms): 378 to 1,001 s each on 16 vCPUs (AMD EPYC).", "r²SCAN relaxation, in the main cell, 36 runs: 26 to 128 s each on 8 vCPUs (AMD EPYC, Intel Xeon).", "HSE06 band edges, in the primitive cell (4 atoms): 8 s on 32 vCPUs (AMD EPYC).", "r²SCAN band edges, in the primitive cell, 2 runs (4 atoms): 6 to 10 s each on 32 vCPUs (AMD EPYC).", "HSE06 relaxation, in the main cell, 13 runs: 5 to 21 s each on one H100.", "r²SCAN relaxation, in the large cell: 29 s on 32 vCPUs (AMD EPYC).", "r²SCAN relaxation, in the large cell, 3 runs: 5 to 6 s each on one H100.", "PBE0 relaxation, in the main cell, 4 runs: 4 to 7 s each on one H100.", "PBE0 band edges, in the primitive cell (4 atoms): 9 s on 32 vCPUs (AMD EPYC)."]}